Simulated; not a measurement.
{"material": "amorphous Lu₀.₈Si₀.₂O₀.₉₇N₀.₄₂ on GaN", "family": "amorphous insulators on GaN and silicon carbide", "design": {"channel": "GaN", "host": "Lu", "guest": "Si", "share": 0.2, "nitrogen": 0.3}, "what": "one cell of amorphous Lu₀.₈Si₀.₂O₀.₉₇N₀.₄₂", "formula": "Lu35N19O42Si9", "method": "Quenched from the melt with the learned potential PET-MAD, which also gave the vibrations, and relaxed with its cell in r²SCAN (our DFT code). The gap with vibrations is from one snapshot, so its difference from the gap at rest is noisy. A gap is at Γ. It passes over one filled level for every 20 anions, and up to as many empty ones that are spread over fewer than ten atoms. The optical permittivity is from r²SCAN in VASP.", "check_against_measurements": {"summary": "Barriers for holes were compared with 18 photoemission values from three groups, mostly of simple oxides on GaN. A change of insulator within one group's values was 0.63 eV off, against 1.03 eV for predicting no change, but among the metal oxides alone it was hardly better than predicting no change. Barriers for electrons failed the same check (1.6 eV off, no better than no change), and oxynitrides, the interface's own dipole and the other properties are unchecked.", "properties": {"barrier for holes": {"bar": "missed, with an error in a change of 0.63 eV, where 0.5 was allowed and predicting no change gives 1.03", "least_change_taken_as_resolved": "0.65 eV"}}, "failed": {"barrier for electrons": "an error in a change of 1.63 eV, against a bar of 0.50 and 1.60 for predicting no change"}}, "known_limit": "Against 12 measured cases on GaN and SiC, ten of this method's conduction edges were within about 0.8 eV, as often high as low. MgO's was about 3 eV too low, and that of an oxide of Al and Ti 1.5 eV too high. So a change in the barrier for electrons between insulators was no better than predicting none.", "caveats": ["By our own rule, a cell is partly crystallised if its cations' strongest Bragg peak is over half a perfect crystal's. Glassy ones have 0.15 to 0.4 of it, and some lie between.", "The hybrid's gaps of these glasses can miss those of real films by about 2 eV either way. Silica's is 9.9 eV against a measured 8.9 (Afanas'ev and Stesmans, 2000), and MgO's barriers on GaN are 2.3 eV for holes and 0.1 for electrons, against a measured 1.2 and 2.8 (Supardan and colleagues, 2019)."], "quench_ps": 14.1, "partly_crystallised": false, "density_g_cm3": 8.57, "optical_permittivity_zz": 4.081, "gap_ev": {"r2scan": 3.031, "hse06": 3.928, "dielectric_dependent_pbe0": 4.617, "dielectric_dependent_pbe0_with_vibrations": 4.374}, "cations": {"Lu": {"anions_around": 6.143, "median_bond_angstrom": 2.263}, "Si": {"anions_around": 4.0, "median_bond_angstrom": 1.689}}, "largest_force_left_ev_angstrom": 0.012, "structure_from_learned_potential": {"lattice_angstrom": [[11.224, 0.0, 0.0], [0.0, 11.224, 0.0], [0.0, 0.0, 11.224]], "sites_fractional": [["O", 0.4841, 0.5929, 0.4241], ["Lu", 0.5047, 0.5555, 0.0449], ["Lu", 0.9386, 0.9428, 0.8276], ["Si", 0.4708, 0.2767, 0.4315], ["Lu", 0.099, 0.7097, 0.2701], ["Lu", 0.898, 0.4682, 0.4497], ["N", 0.9217, 0.5608, 0.1178], ["O", 0.172, 0.6385, 0.1127], ["O", 0.9257, 0.1044, 0.4173], ["N", 0.9024, 0.3286, 0.3024], ["O", 0.4228, 0.8408, 0.4804], ["O", 0.5178, 0.7529, 0.9968], ["Si", 0.8142, 0.1853, 0.0604], ["Lu", 0.7083, 0.344, 0.6981], ["N", 0.6762, 0.7216, 0.4577], ["Lu", 0.0178, 0.6773, 0.9974], ["Lu", 0.7421, 0.7099, 0.6498], ["Lu", 0.3175, 0.7469, 0.0601], ["Lu", 0.2127, 0.708, 0.7788], ["Lu", 0.5259, 0.2826, 0.9853], ["O", 0.4798, 0.1324, 0.3928], ["O", 0.0247, 0.0911, 0.7274], ["O", 0.0472, 0.0365, 0.967], ["N", 0.2783, 0.1065, 0.5656], ["N", 0.725, 0.5082, 0.3806], ["Lu", 0.6862, 0.3713, 0.2619], ["Lu", 0.01, 0.7358, 0.5467], ["O", 0.2976, 0.8824, 0.735], ["O", 0.5543, 0.2705, 0.5553], ["Lu", 0.3505, 0.4899, 0.2842], ["N", 0.6341, 0.5248, 0.6185], ["O", 0.4273, 0.6473, 0.1928], ["Si", 0.7638, 0.8462, 0.4246], ["O", 0.6911, 0.2664, 0.0791], ["O", 0.1665, 0.8259, 0.9551], ["Lu", 0.2878, 0.7002, 0.5059], ["O", 0.3774, 0.6699, 0.6702], ["Lu", 0.9457, 0.1944, 0.5893], ["Lu", 0.652, 0.0919, 0.5185], ["O", 0.0468, 0.826, 0.7211], ["O", 0.9118, 0.2921, 0.0453], ["O", 0.1012, 0.5723, 0.8699], ["N", 0.7054, 0.2006, 0.3629], ["Lu", 0.4965, 0.5538, 0.7539], ["Lu", 0.0683, 0.9977, 0.3389], ["N", 0.4581, 0.9112, 0.1876], ["O", 0.8335, 0.6124, 0.8674], ["O", 0.4545, 0.1568, 0.1323], ["O", 0.1034, 0.3544, 0.7679], ["Lu", 0.0189, 0.2286, 0.8887], ["Si", 0.6238, 0.5722, 0.4739], ["O", 0.8521, 0.3614, 0.833], ["N", 0.1468, 0.6005, 0.6129], ["O", 0.1431, 0.3047, 0.0165], ["Si", 0.5652, 0.8643, 0.08], ["Lu", 0.2121, 0.4172, 0.6204], ["O", 0.8672, 0.8303, 0.3165], ["Lu", 0.7201, 0.7572, 0.922], ["Lu", 0.4681, 0.8463, 0.675], ["O", 0.5915, 0.7263, 0.7695], ["O", 0.1986, 0.3824, 0.2456], ["O", 0.5631, 0.2278, 0.8083], ["Lu", 0.0261, 0.3986, 0.1681], ["N", 0.658, 0.945, 0.3857], ["N", 0.6977, 0.8146, 0.1313], ["N", 0.0774, 0.8948, 0.1694], ["O", 0.1063, 0.2835, 0.515], ["O", 0.8779, 0.3657, 0.6056], ["O", 0.8428, 0.8565, 0.5481], ["O", 0.8147, 0.1069, 0.9375], ["Lu", 0.3418, 0.001, 0.4113], ["Lu", 0.7916, 0.4622, 0.9868], ["Lu", 0.2684, 0.2356, 0.1491], ["Si", 0.4198, 0.0223, 0.0806], ["O", 0.503, 0.3581, 0.3175], ["N", 0.39, 0.3948, 0.0607], ["O", 0.6026, 0.4594, 0.9006], ["Si", 0.224, 0.2125, 0.4615], ["N", 0.152, 0.8681, 0.4605], ["N", 0.3341, 0.3231, 0.4795], ["O", 0.7574, 0.8907, 0.7903], ["O", 0.7647, 0.151, 0.6631], ["N", 0.8335, 0.1018, 0.1858], ["Lu", 0.1637, 0.9712, 0.6467], ["Lu", 0.5239, 0.7717, 0.3323], ["Lu", 0.6188, 0.0714, 0.246], ["Lu", 0.2471, 0.4399, 0.92], ["N", 0.2099, 0.1312, 0.3303], ["O", 0.355, 0.3888, 0.7539], ["O", 0.2383, 0.6224, 0.352], ["O", 0.8979, 0.8267, 0.9743], ["N", 0.5488, 0.9937, 0.9921], ["O", 0.5328, 0.0302, 0.6666], ["Lu", 0.4189, 0.2088, 0.6766], ["Lu", 0.6579, 0.057, 0.8183], ["N", 0.2746, 0.025, 0.0523], ["O", 0.9679, 0.6255, 0.3727], ["Lu", 0.9646, 0.499, 0.7486], ["Si", 0.8498, 0.1882, 0.3195], ["Lu", 0.873, 0.9146, 0.1395], ["Lu", 0.7951, 0.6412, 0.2415], ["O", 0.6716, 0.5234, 0.132], ["Si", 0.1432, 0.9505, 0.0378], ["O", 0.8894, 0.6055, 0.6102], ["O", 0.3464, 0.6143, 0.9153]]}, "structure_after_r2scan": {"lattice_angstrom": [[11.284, -0.163, -0.291], [-0.163, 11.099, 0.273], [-0.291, 0.273, 11.333]], "sites_fractional": [["O", 0.4923, 0.5857, 0.4216], ["Lu", 0.5008, 0.5468, 0.0381], ["Lu", 0.9397, 0.9342, 0.8234], ["Si", 0.4661, 0.2788, 0.4304], ["Lu", 0.0917, 0.7003, 0.2562], ["Lu", 0.9066, 0.4656, 0.4438], ["N", 0.935, 0.5787, 0.1362], ["O", 0.1762, 0.6358, 0.1126], ["O", 0.9276, 0.1068, 0.4223], ["N", 0.9057, 0.335, 0.2994], ["O", 0.4204, 0.8383, 0.4876], ["O", 0.521, 0.7544, 0.985], ["Si", 0.8147, 0.1927, 0.0652], ["Lu", 0.7151, 0.34, 0.6857], ["N", 0.6836, 0.7173, 0.4461], ["Lu", 0.0197, 0.6768, 0.9913], ["Lu", 0.7427, 0.7068, 0.6508], ["Lu", 0.3226, 0.7408, 0.0585], ["Lu", 0.2131, 0.6965, 0.7793], ["Lu", 0.5255, 0.2672, 0.9765], ["O", 0.4708, 0.1332, 0.4044], ["O", 0.028, 0.0888, 0.7349], ["O", 0.0354, 0.034, 0.9769], ["N", 0.2714, 0.1127, 0.5758], ["N", 0.7281, 0.5025, 0.3802], ["Lu", 0.6768, 0.3725, 0.2585], ["Lu", 0.0013, 0.7405, 0.5455], ["O", 0.3007, 0.8724, 0.7409], ["O", 0.5601, 0.2752, 0.5491], ["Lu", 0.3505, 0.4992, 0.2988], ["N", 0.64, 0.5227, 0.6165], ["O", 0.4339, 0.6346, 0.1863], ["Si", 0.7627, 0.8506, 0.42], ["O", 0.693, 0.2707, 0.0771], ["O", 0.1661, 0.8357, 0.9653], ["Lu", 0.2701, 0.7101, 0.5125], ["O", 0.3734, 0.6599, 0.6712], ["Lu", 0.947, 0.1899, 0.591], ["Lu", 0.6454, 0.0896, 0.5126], ["O", 0.045, 0.8187, 0.7287], ["O", 0.9129, 0.3013, 0.0447], ["O", 0.0994, 0.5643, 0.8765], ["N", 0.7068, 0.1964, 0.3543], ["Lu", 0.5031, 0.5396, 0.7431], ["Lu", 0.0579, 0.9946, 0.3437], ["N", 0.4549, 0.8947, 0.1683], ["O", 0.8375, 0.6134, 0.8678], ["O", 0.4648, 0.149, 0.1437], ["O", 0.1046, 0.3483, 0.7697], ["Lu", 0.013, 0.226, 0.8958], ["Si", 0.633, 0.5673, 0.4691], ["O", 0.8495, 0.3615, 0.8309], ["N", 0.1374, 0.5955, 0.6189], ["O", 0.1409, 0.3013, 0.021], ["Si", 0.5631, 0.8702, 0.0643], ["Lu", 0.2085, 0.4137, 0.6226], ["O", 0.8641, 0.851, 0.3159], ["Lu", 0.7199, 0.7519, 0.9247], ["Lu", 0.4676, 0.8391, 0.6835], ["O", 0.5954, 0.7142, 0.7668], ["O", 0.2066, 0.3848, 0.2432], ["O", 0.5749, 0.2335, 0.7987], ["Lu", 0.0327, 0.4026, 0.1679], ["N", 0.6478, 0.9422, 0.3863], ["N", 0.702, 0.8386, 0.116], ["N", 0.0805, 0.8953, 0.1775], ["O", 0.1047, 0.2873, 0.5118], ["O", 0.8856, 0.3636, 0.6028], ["O", 0.8403, 0.8607, 0.5475], ["O", 0.8093, 0.1092, 0.9499], ["Lu", 0.3291, 0.0044, 0.4333], ["Lu", 0.787, 0.4606, 0.981], ["Lu", 0.2783, 0.238, 0.1525], ["Si", 0.4153, 0.0233, 0.0804], ["O", 0.4962, 0.3584, 0.3124], ["N", 0.3939, 0.3767, 0.0439], ["O", 0.6016, 0.4593, 0.9028], ["Si", 0.2194, 0.2176, 0.4623], ["N", 0.1509, 0.8767, 0.4808], ["N", 0.3351, 0.3276, 0.4794], ["O", 0.753, 0.8925, 0.7913], ["O", 0.7664, 0.146, 0.6594], ["N", 0.8409, 0.1068, 0.1909], ["Lu", 0.1646, 0.9714, 0.6615], ["Lu", 0.5143, 0.7739, 0.341], ["Lu", 0.6316, 0.0622, 0.2343], ["Lu", 0.2475, 0.4278, 0.9141], ["N", 0.2021, 0.1329, 0.3383], ["O", 0.3576, 0.3799, 0.7518], ["O", 0.2449, 0.6393, 0.3528], ["O", 0.8991, 0.8228, 0.9735], ["N", 0.5342, 0.0086, 0.9815], ["O", 0.5298, 0.028, 0.6661], ["Lu", 0.424, 0.2116, 0.6697], ["Lu", 0.6597, 0.0592, 0.8167], ["N", 0.2691, 0.0439, 0.058], ["O", 0.9659, 0.6395, 0.3811], ["Lu", 0.9679, 0.4971, 0.7468], ["Si", 0.852, 0.1923, 0.3203], ["Lu", 0.8809, 0.9278, 0.1236], ["Lu", 0.7946, 0.6492, 0.2418], ["O", 0.6805, 0.5326, 0.1233], ["Si", 0.1431, 0.9547, 0.0476], ["O", 0.885, 0.6061, 0.613], ["O", 0.3404, 0.6096, 0.9186]]}, "run_times": ["r²SCAN and HSE06 on the channel's crystal in our DFT code (4 atoms): 11 s on 16 vCPUs (Intel Xeon).", "melt, quench and vibrations of the glass with PET-MAD, 6 runs (105 atoms): 986 to 1,504 s each on 4 vCPUs (Intel Xeon).", "r²SCAN relaxation of the glass in our DFT code, 6 runs (105 atoms): 162 to 919 s each on 16 vCPUs (AMD EPYC, Intel Xeon).", "levels of the glass in our DFT code, once with HSE06 and twice with dielectric-dependent PBE0, 6 runs (105 atoms): 546 to 1,003 s each on 16 vCPUs (AMD EPYC, Intel Xeon).", "melt and quench of the insulator on the channel with PET-MAD, 10 runs (288 atoms): 744 to 1,482 s each on 16 vCPUs (AMD EPYC, Intel Xeon).", "r²SCAN relaxation of the stack in our DFT code, 10 runs (378 atoms): 532 to 1,334 s each on 16 vCPUs (AMD EPYC, Intel Xeon)."]}